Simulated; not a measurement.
{"formula": "Be", "space_group": "P6_3/mmc", "property": "relaxed structure and ground state", "method": {"name": "HSEsol", "program": "dft", "in_general": "The crystal is relaxed with density functional theory in a plane-wave PAW code, using HSEsol, a hybrid of PBEsol with a quarter of exact exchange at short range, with spin. DFT starts from a learned potential's guess (PET-MAD or PET-OMat) where that lies near the starting structure, and from the starting structure too where the guess goes far. A few collinear magnetic orders are tried wherever a moment survives, and the relaxation keeps the starting symmetry unless such an order lowers it. All this is at 0 K, for perfectly ordered crystals, without zero-point energy, spin–orbit coupling, a Hubbard U or long-range dispersion forces. Here r²SCAN relaxes each crystal first and searches its magnetic orders. HSEsol then relaxes it again on a coarser k-mesh, and its energy is corrected to the usual mesh by the change that r²SCAN shows between the two. In HSE06, where we tested it, that leaves an error of about 2 meV per atom in an insulator, and up to 20 in a metal. Where both functionals give a crystal no moments and a gap of over 0.15 eV, and r²SCAN shows that the coarser mesh displaces its structure, that is corrected in the same way.", "caveats": ["HSEsol keeps HSE06's screening length, which HSE06's authors chose partly by its agreement with 13 solids' measured band gaps."]}, "notes": ["HSEsol began from r²SCAN's result, and ran on a coarser k-mesh. Its energy is corrected to the usual mesh by the change that r²SCAN shows between the two, which in a metal leaves it uncertain by 5 to 20 meV per atom."], "values": {"volume_Å3_per_atom": 7.82, "density_g_per_cm3": 1.91, "formation_energy_eV_per_atom": 0.0, "band_gap_eV": 0.0, "magnetic_order": "none"}, "structure": {"cell": {"a": 2.259, "c": 3.541}, "sites": [["Be", "2c", "1/3", "2/3", 0.25]], "relaxed_in": "HSEsol", "starting_structure": "a measured one from the Crystallography Open Database", "before_relaxation": {"space_group": "P6_3/mmc", "cell": {"a": 2.285, "c": 3.584}, "sites": [["Be", "2c", "1/3", "2/3", 0.25]]}}, "measured": ["Measured at an unlisted temperature: a = 2.285 Å and c = 3.584 Å (Acta Crystallographica, Section B 40, 169, 1984; COD 9017314). The relaxed volume is 3.4% smaller."], "notes_on_the_results": {"notes": ["Relaxed Be: space group P6_3/mmc, 2 atoms in the primitive cell, 7.82 Å³ per atom, 1.91 g/cm³", "Neighbours: Be has 12 Be (6 at 2.20 and 6 at 2.26 Å) [anticuboctahedron].", "Formation energy: 0.000 eV per atom, from hcp Be (space group P6_3/mmc).", "Magnetism: no moments.", "r²SCAN had relaxed the crystal to 7.90 Å³ per atom.", "Band gap (HSEsol): none, so it is a metal."]}, "run_times": {"this_calculation": ["r²SCAN single point, 3 runs (2 atoms): from 1 s (3,179 k-points) to 3 s (15,979 k-points) on 4 vCPUs, summing to 6 s.", "r²SCAN relaxation (2 atoms, 6,776 k-points, 5 steps): 5 s on 4 vCPUs (Intel Xeon 6975P-C).", "r²SCAN relaxation (2 atoms, 15,979 k-points, 4 steps): 8 s on one H100 GPU.", "HSEsol relaxation (2 atoms, 3,179 k-points, 5 steps): 55 s on 16 vCPUs (AMD EPYC).", "Together these used 15 vCPU-minutes and 8 s of an H100."]}}